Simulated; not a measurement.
{"formula": "Mg2Ir5PtB2", "space_group": "P4/mbm", "property": "Bader charges", "method": {"name": "r²SCAN, with Bader's analysis of the density", "program": "our DFT code", "known_error": "In our tests on over 100 crystals, our DFT code's and VASP's mean charges of an element differed by 0.01 e in the median, and by about 0.3 e at most, in perchlorates, where our DFT code's match a calculation with all the electrons."}, "notes": ["Sites are numbered by element in the order of the structure's list, and are given only where an element's atoms differ by 0.05 e or more.", "A Bader charge is not an oxidation state: in a salt it's usually smaller, and in an alloy it also counts how the atoms share the space.", "Our own script averages the atoms' charges, and gives any maximum of the density on a bond between two like atoms of a non-metal or metalloid to those atoms.", "Electrons between the atoms, as in an electride, count as an atom's unless the density has a maximum there.", "The values leave out spin–orbit coupling."], "values": {"mean_charges_e": {"Mg": 1.66, "Ir": -0.66, "Pt": -0.35, "B": 0.17}, "charges_of_unlike_sites_e": {"Ir1": -0.71, "Ir2": -0.65}, "mean_basin_volumes_Å3": {"Mg": 5.3, "Ir": 19.0, "Pt": 16.1, "B": 6.2}}, "structure": {"cell": {"a": 9.584, "c": 2.917}, "sites": [["Mg", "4g", 0.1776, 0.6776, 0], ["Ir", "2c", 0, 0.5, 0.5], ["Ir", "8j", 0.0721, 0.223, 0.5], ["Pt", "2a", 0, 0, 0], ["B", "4g", 0.3772, 0.8772, 0]], "relaxed_in": "r²SCAN", "starting_structure": "a calculated one from the Alexandria database"}, "ground_state": {"method": "r²SCAN", "program": "our DFT code", "energy_above_hull_meV_per_atom": 66, "magnetic_order": "none"}, "run_times": {"this_property": ["Our DFT code, r²SCAN single point with Bader charges (20 atoms, 324 k-points): 50 s on 16 vCPUs (Intel Xeon)."]}}